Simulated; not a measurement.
{"molecule": "TiCl3(NEtMe)", "what": "How trichloro(ethylmethylamido)titanium ionises, takes up an electron and breaks into ions, in the gas", "formula": "C3H8Cl3NTi", "ligands": {"NEtMe": "ethylmethylamido"}, "about": "Each species is calculated as one molecule in vacuum, in its lowest form found. Molecules are chosen to fill series, and some have never been made.", "series": ["The ions of MCl3(NEtMe), in the gas", "The ions of TiCl3X, in the gas", "The ions of TiClₙ(NEtMe), in the gas", "The ions of TiCl₄₋ₙ(NEtMe)ₙ, in the gas", "Ions by the loss of Cl from MCl3(NEtMe), in the gas", "Ions by the loss of Cl from TiCl3X, in the gas", "Ions by the loss of NEtMe from MCl3(NEtMe), in the gas", "Ions by the loss of X from TiCl3X, in the gas", "Ions by the loss of NEtMe from TiClₙ(NEtMe), in the gas"], "method": {"program": "PySCF 2.15.1, with density fitting. Our own code converges most of its orbitals, by direct minimisation, moves the atoms, and does some of its sums in a faster order.", "structures": "Relaxed in ωB97X-D3(BJ) and def2-TZVP (def2-SVP on C and H past 12 atoms), with core potentials beyond Kr, and with diffuse s and p functions for an anion. Differences of its forces gave the harmonic vibrations. Hirshfeld's charges and spins rest on spherical, spin-restricted Hartree–Fock atoms in their ground configurations, with fractional fillings.", "search": "A neutral's shapes, conformers and spins were searched with the learned potential OrbMol-v2, and then with DFT. Each ion was relaxed in its likely spins, first in def2-SVP, from the neutral's structure, from forms that the potential proposed and, with up to 8 atoms, from stretched and bent ones. It's the lowest form that any start reached, even if its bonds changed. Other isomers weren't searched for, and may lie lower. For TiCl2(NEtMe)⁺, a low form with other bonds that the search had passed over was then tried in ωB97M-V. Whatever its spin, such a further form is given only if, with the shared terms, it's over 0.05 eV below the first in ωB97M-V, and below it in another functional too.", "energies": "Differences of single points on those structures, with all electrons and scalar relativity (X2C), in x2c-TZVPPall with diffuse s, p and d functions (on H, x2c-TZVPall with a diffuse s). Each electronic state is the lowest found in ωB97X-D3(BJ), and the other methods start from it. Open shells are unrestricted, and so is a singlet where that was found to lower it. The main method is ωB97M-V, whose VV10 term is added after convergence, and B2GP-PLYP is a double hybrid. Each species has the spin that is lowest in ωB97M-V, unless all three other functionals put another lower. PBE0, and r²SCAN more so, tend to spread a hole or an extra electron too widely, which makes such ions too stable. An anion counts only if it holds its electron, in ωB97M-V and at its own structure, since the energy of one that doesn't depends on the basis.", "shared_terms": "Every method's value includes the same spin–orbit shift, from two-component X2C with Boettger's screening, in a split-valence basis, with 30% exact and 70% non-collinear Slater exchange, whose spin part is scaled where a transition metal's spin would otherwise change. In tests that scaling itself lowered a state by up to 0.14 eV (2% of an ionisation energy), and which states had it isn't recorded. The shift can also miss much of a degenerate level's lowering, which matters most in small radicals of heavy metals. Adiabatic values and thresholds are for 0 K, with the same unscaled zero-point energies. Vertical ones have none. An affinity is positive where the anion lies below the neutral.", "neutrals_whose_search_was_refined_in_PBE0-D3(BJ)_in_dft": ["TiCl3(NEtMe)", "TiCl2(NEtMe)", "TiCl3", "NEtMe"]}, "checks_against_measurements": ["On 24 measured vertical ionisation energies of transition metals' compounds (d⁰ and d¹⁰ halides and oxides, metallocenes and two carbonyls), ωB97M-V is off by a mean of 0.22 eV (2.3%), which passes the limit of 5% that was set beforehand, as do its trends. It had no case like this one, so this counts as unchecked.", "On 23 measured adiabatic ionisation energies of transition metals' compounds (small oxides, carbonyls, Cp compounds and three monofluorides), ωB97M-V is off by a mean of 0.22 eV (2.9%), which passes the limit of 5% that was set beforehand, as do its trends. It had no case like this one, so this counts as unchecked.", "On 36 measured adiabatic electron affinities of transition metals' compounds (mostly oxides and carbonyls, with only two halides), ωB97M-V is off by a mean of 0.20 eV (9.8%), which passes the limit of 12% that was set beforehand, as do its trends. It had no case like this one, so this counts as unchecked.", "On 14 measured vertical detachment energies (two thirds of them of metal halides' closed-shell anions), ωB97M-V is off by a mean of 0.13 eV (2.7%), but that is too few to judge. It gave no value for 1 more. Its mean signed error is -2.0%, and its largest is 0.22 eV. Its differences between related molecules are 17% off, and 5 of the 5 that are clearly not zero have the right sign. The other methods' mean errors are PBE0-D3(BJ) 11.1% on 14, r²SCAN-D4 15.0% on 14, B2GP-PLYP-D3(BJ) 5.4% on 14, CCSD(T) 1.2% on 14.", "On 16 measured thresholds of dissociative ionisation (of halomethanes, three hydrides and three carbonyls), ωB97M-V is off by a mean of 0.25 eV (2.1%), which passes the limit of 3% that was set beforehand, as do its trends. It had no case like this one, so this counts as unchecked.", "Vertical affinities and the other thresholds have no check of their own."], "check_of_the_search": "120 of these molecules, of up to 25 atoms, were drawn at random and calculated again from other starts, with twice the search. Of 63 main-group ones, 59 kept their ionisation energies and adiabatic affinity within 0.05 eV (about 0.5% of an ionisation energy), and in 1 a value changed by over 0.2 eV or only one search found the ion. Of 57 with a transition metal, 54 kept their ionisation energies and adiabatic affinity within 0.05 eV (about 0.5% of an ionisation energy), and in none a value changed by over 0.2 eV or only one search found the ion.", "check_in_a_second_code": "Psi4 1.11 repeated ωB97M-V's single points for 56 small molecules drawn at random, from its own first guess and with no search for the electronic state. Of 99 adiabatic ionisation energies and affinities, 88 agree within 0.02 eV (about 0.2% of an ionisation energy, or 1% of an affinity), and 9 differ by over 0.1 eV. In 8 of those Psi4's total energies are the higher, as they would be if it stopped in a higher state. The median difference is 0.3 meV. ", "doubts": ["For 53 smaller compounds of Ti(IV), ωB97M-V's adiabatic affinities were a median 0.24 eV (14%) above CCSD(T)'s, its covalent bond energies 0.31 eV (8%) below, and its thresholds of attachment 0.37 eV (15%) below. The double hybrid's medians were within about 0.1 eV.", "Some of these results are doubtful; see the notes after them."], "ionisation": {"vertical_ionisation_energy": {"eV": {"ωB97M-V": 9.32, "PBE0-D3(BJ)": 9.12, "r²SCAN-D4": 8.96, "B2GP-PLYP-D3(BJ)": 9.36}, "agreement": "They agree on its sign, and span 0.40 eV (4% of ωB97M-V's).", "of_which_eV": {"spin–orbit": 0.0}}, "adiabatic_ionisation_energy": {"eV": {"ωB97M-V": 8.65, "PBE0-D3(BJ)": 8.5, "r²SCAN-D4": 8.4, "B2GP-PLYP-D3(BJ)": 8.68}, "agreement": "They agree on its sign, and span 0.28 eV (3% of ωB97M-V's).", "of_which_eV": {"zero-point": -0.03, "spin–orbit": 0.0}}, "the_ion's_relaxation_from_the_neutral's_structure_in_ωB97M-V_eV": -0.63, "the_orbital_that_is_emptied_in_ωB97M-V": {"percent_on": {"N 2p": 56, "Ti 3d": 12, "Cl 3p": 11, "H 1s": 11, "C 2p": 7}, "rms_radius_Å": 1.8, "without_that_electron_it_is_a": "doublet"}}, "attachment": {"vertical_electron_affinity": {"eV": {"ωB97M-V": 1.72, "PBE0-D3(BJ)": 1.54, "r²SCAN-D4": 1.18, "B2GP-PLYP-D3(BJ)": 1.29}, "agreement": "They agree on its sign, and span 0.54 eV (31% of ωB97M-V's).", "of_which_eV": {"spin–orbit": 0.0}}, "adiabatic_electron_affinity": {"eV": {"ωB97M-V": 2.32, "PBE0-D3(BJ)": 2.09, "r²SCAN-D4": 1.75, "B2GP-PLYP-D3(BJ)": 1.85}, "agreement": "They agree on its sign, and span 0.57 eV (25% of ωB97M-V's).", "of_which_eV": {"zero-point": 0.06, "spin–orbit": 0.0}}, "anion's_vertical_detachment_energy": {"eV": {"ωB97M-V": 2.73, "PBE0-D3(BJ)": 2.48, "r²SCAN-D4": 2.04, "B2GP-PLYP-D3(BJ)": 2.18}, "agreement": "They agree on its sign, and span 0.69 eV (25% of ωB97M-V's).", "of_which_eV": {"spin–orbit": 0.0}}, "the_ion's_relaxation_from_the_neutral's_structure_in_ωB97M-V_eV": -0.54, "the_extra_electron's_orbital_in_the_relaxed_anion_in_ωB97M-V": {"percent_on": {"Ti 3d": 80, "Cl 3p": 12, "beyond the free atoms' filled and partly filled shells": 8}, "rms_radius_Å": 1.3, "without_that_electron_it_is_a": "singlet"}}, "breaking": {"a_threshold_is": "The least energy that an electron has to bring, for two parts at rest in their lowest forms. An ion can appear later than that, since no barrier or rate of breaking is calculated, and attachment happens only at the molecule's resonances, which aren't calculated either. A negative threshold means that the step gives out energy. To break a bond into neutrals or an ion pair, an electron usually has to excite the molecule first, which can take several eV more than the energy given. Only the breaks that are listed were calculated, and another, such as one within a ligand or the loss of H2 or HX, may need less.", "breaks": [{"parts": [{"species": "TiCl2(NEtMe)", "name": "dichloro(ethylmethylamido)titanium", "spins": {"TiCl2(NEtMe)": "doublet", "TiCl2(NEtMe)⁺": "singlet", "TiCl2(NEtMe)⁻": "triplet"}, "in_ωB97M-V_eV": {"adiabatic ionisation energy, to TiCl2(NEtMe)⁺ (rearranged)": 7.52, "adiabatic electron affinity": 1.32}, "notes": ["TiCl2(NEtMe)⁺ has 2 new Ti–C contacts at a bonding distance (2.31, 2.45 Å).", "In the search's def2-SVP, the lowest form with the neutral's bonds is a singlet 0.2 eV higher, which may not be a minimum."]}, {"species": "Cl", "name": "chlorine atom", "spins": {"Cl": "doublet", "Cl⁺": "triplet", "Cl⁻": "singlet"}, "in_ωB97M-V_eV": {"adiabatic ionisation energy": 12.99, "adiabatic electron affinity": 3.59}}], "thresholds": [{"bond dissociation energy at 0 K": "TiCl3(NEtMe) → TiCl2(NEtMe) + Cl", "eV": {"ωB97M-V": 3.97, "PBE0-D3(BJ)": 4.11, "r²SCAN-D4": 4.41, "B2GP-PLYP-D3(BJ)": 4.36}, "agreement": "They agree on its sign, and span 0.44 eV (11% of ωB97M-V's).", "of_which_eV": {"zero-point": -0.06, "spin–orbit": -0.04}}, {"dissociative ionisation": "e⁻ + TiCl3(NEtMe) → TiCl2(NEtMe)⁺ (rearranged) + Cl + 2 e⁻", "eV": {"ωB97M-V": 11.49, "PBE0-D3(BJ)": 11.41, "r²SCAN-D4": 11.49, "B2GP-PLYP-D3(BJ)": 11.46}, "agreement": "They agree on its sign, and span 0.08 eV (1% of ωB97M-V's).", "of_which_eV": {"zero-point": -0.05, "spin–orbit": -0.04}, "dissociation_energy_of_TiCl3(NEtMe)⁺_into_these_in_ωB97M-V_eV": 2.84}, {"dissociative ionisation": "e⁻ + TiCl3(NEtMe) → TiCl2(NEtMe) + Cl⁺ + 2 e⁻", "eV": {"ωB97M-V": 16.96, "PBE0-D3(BJ)": 17.08, "r²SCAN-D4": 17.44, "B2GP-PLYP-D3(BJ)": 17.25}, "agreement": "They agree on its sign, and span 0.48 eV (3% of ωB97M-V's).", "of_which_eV": {"zero-point": -0.06, "spin–orbit": -0.01}, "dissociation_energy_of_TiCl3(NEtMe)⁺_into_these_in_ωB97M-V_eV": 8.31}, {"dissociative attachment": "e⁻ + TiCl3(NEtMe) → TiCl2(NEtMe)⁻ + Cl", "eV": {"ωB97M-V": 2.66, "PBE0-D3(BJ)": 2.88, "r²SCAN-D4": 3.33, "B2GP-PLYP-D3(BJ)": 3.25}, "agreement": "They agree on its sign, and span 0.67 eV (25% of ωB97M-V's).", "of_which_eV": {"zero-point": -0.13, "spin–orbit": -0.04}, "dissociation_energy_of_TiCl3(NEtMe)⁻_into_these_in_ωB97M-V_eV": 4.98}, {"dissociative attachment": "e⁻ + TiCl3(NEtMe) → TiCl2(NEtMe) + Cl⁻", "eV": {"ωB97M-V": 0.39, "PBE0-D3(BJ)": 0.59, "r²SCAN-D4": 0.84, "B2GP-PLYP-D3(BJ)": 0.86}, "agreement": "They agree on its sign, and span 0.47 eV (121% of ωB97M-V's).", "of_which_eV": {"zero-point": -0.06, "spin–orbit": 0.0}, "dissociation_energy_of_TiCl3(NEtMe)⁻_into_these_in_ωB97M-V_eV": 2.71}, {"ion pair": "e⁻ + TiCl3(NEtMe) → TiCl2(NEtMe)⁺ (rearranged) + Cl⁻ + e⁻", "eV": {"ωB97M-V": 7.91, "PBE0-D3(BJ)": 7.89, "r²SCAN-D4": 7.92, "B2GP-PLYP-D3(BJ)": 7.95}, "agreement": "They agree on its sign, and span 0.06 eV (1% of ωB97M-V's).", "of_which_eV": {"zero-point": -0.05, "spin–orbit": 0.0}}]}, {"parts": [{"species": "TiCl3", "name": "titanium trichloride", "spins": {"TiCl3": "doublet", "TiCl3⁺": "singlet", "TiCl3⁻": "triplet"}, "in_ωB97M-V_eV": {"adiabatic ionisation energy": 9.18, "adiabatic electron affinity": 2.18}}, {"species": "NEtMe", "name": "ethylmethylaminyl radical", "spins": {"NEtMe": "doublet", "NEtMe⁺": "singlet", "NEtMe⁻": "singlet"}, "in_ωB97M-V_eV": {"adiabatic ionisation energy, to NEtMe⁺ (rearranged)": 5.19, "adiabatic electron affinity": 0.57}, "notes": ["NEtMe⁺ has 1 stretched or broken C–H bond (1.97 Å) and 1 new N–H contact at a bonding distance (1.02 Å).", "In the search's def2-SVP, the lowest form with the neutral's bonds is a triplet 3.6 eV higher, which may not be a minimum."]}], "thresholds": [{"bond dissociation energy at 0 K": "TiCl3(NEtMe) → TiCl3 + NEtMe", "eV": {"ωB97M-V": 2.9, "PBE0-D3(BJ)": 3.0, "r²SCAN-D4": 3.18, "B2GP-PLYP-D3(BJ)": 3.41}, "agreement": "They agree on its sign, and span 0.51 eV (18% of ωB97M-V's).", "of_which_eV": {"zero-point": -0.15, "spin–orbit": 0.0}}, {"dissociative ionisation": "e⁻ + TiCl3(NEtMe) → TiCl3⁺ + NEtMe + 2 e⁻", "eV": {"ωB97M-V": 12.07, "PBE0-D3(BJ)": 11.97, "r²SCAN-D4": 11.85, "B2GP-PLYP-D3(BJ)": 12.17}, "agreement": "They agree on its sign, and span 0.32 eV (3% of ωB97M-V's).", "of_which_eV": {"zero-point": -0.13, "spin–orbit": 0.0}, "dissociation_energy_of_TiCl3(NEtMe)⁺_into_these_in_ωB97M-V_eV": 3.42}, {"dissociative ionisation": "e⁻ + TiCl3(NEtMe) → TiCl3 + NEtMe⁺ (rearranged) + 2 e⁻", "eV": {"ωB97M-V": 8.09, "PBE0-D3(BJ)": 8.28, "r²SCAN-D4": 8.55, "B2GP-PLYP-D3(BJ)": 8.58}, "agreement": "They agree on its sign, and span 0.49 eV (6% of ωB97M-V's).", "of_which_eV": {"zero-point": -0.02, "spin–orbit": 0.0}, "dissociation_energy_of_TiCl3(NEtMe)⁺_into_these_in_ωB97M-V_eV": -0.56}, {"dissociative attachment": "e⁻ + TiCl3(NEtMe) → TiCl3⁻ + NEtMe", "eV": {"ωB97M-V": 0.72, "PBE0-D3(BJ)": 0.96, "r²SCAN-D4": 1.34, "B2GP-PLYP-D3(BJ)": 1.41}, "agreement": "They agree on its sign, and span 0.69 eV (96% of ωB97M-V's).", "of_which_eV": {"zero-point": -0.17, "spin–orbit": 0.0}, "dissociation_energy_of_TiCl3(NEtMe)⁻_into_these_in_ωB97M-V_eV": 3.04}, {"dissociative attachment": "e⁻ + TiCl3(NEtMe) → TiCl3 + NEtMe⁻", "eV": {"ωB97M-V": 2.33, "PBE0-D3(BJ)": 2.51, "r²SCAN-D4": 2.68, "B2GP-PLYP-D3(BJ)": 2.84}, "agreement": "They agree on its sign, and span 0.51 eV (22% of ωB97M-V's).", "of_which_eV": {"zero-point": -0.23, "spin–orbit": 0.0}, "dissociation_energy_of_TiCl3(NEtMe)⁻_into_these_in_ωB97M-V_eV": 4.65}, {"ion pair": "e⁻ + TiCl3(NEtMe) → TiCl3⁻ + NEtMe⁺ (rearranged) + e⁻", "eV": {"ωB97M-V": 5.91, "PBE0-D3(BJ)": 6.24, "r²SCAN-D4": 6.71, "B2GP-PLYP-D3(BJ)": 6.58}, "agreement": "They agree on its sign, and span 0.80 eV (14% of ωB97M-V's).", "of_which_eV": {"zero-point": -0.04, "spin–orbit": 0.0}}]}], "notes": ["In ωB97M-V the lowest dissociative ionisation here is e⁻ + TiCl3(NEtMe) → TiCl3 + NEtMe⁺ (rearranged) + 2 e⁻, at 8.09 eV. It's the lowest in the other methods too.", "Of the thresholds given, the lowest whose ion keeps its own bonds is e⁻ + TiCl3(NEtMe) → TiCl3⁺ + NEtMe + 2 e⁻, at 12.07 eV.", "In ωB97M-V the form found of TiCl3(NEtMe)⁺ lies 0.56 eV above TiCl3 and NEtMe⁺ (rearranged), so it's at best metastable, and a loose complex of those would be lower.", "In ωB97M-V the lowest dissociative attachment here is e⁻ + TiCl3(NEtMe) → TiCl2(NEtMe) + Cl⁻, at 0.39 eV. It's the lowest in the other methods too."]}, "structures": [{"species": "TiCl3(NEtMe)", "spin": "singlet", "in_ωB97X-D3(BJ)": {"parts": [{"part": "Ti", "count": 1, "Hirshfeld_charge_e": 0.43}, {"part": "Cl", "count": 2, "distances_Å": {"Ti–Cl": 2.205}, "Hirshfeld_charge_e": -0.18}, {"part": "Cl", "count": 1, "distances_Å": {"Ti–Cl": 2.185}, "Hirshfeld_charge_e": -0.15}, {"part": "NEtMe", "count": 1, "distances_Å": {"Ti–N": 1.809}, "Hirshfeld_charge_e": 0.08}], "angles_degrees": {"Cl–Ti–Cl": [110, 111, 112], "Cl–Ti–N": [107, 108]}, "zero_point_energy_eV": 3.153, "atoms_Å": "Ti 0.000 0.000 0.000; Cl -0.887 -1.408 -1.446; Cl 0.366 1.955 -0.905; Cl 1.842 -0.846 0.870; C -0.931 -1.002 3.486; C -1.435 -1.023 2.047; N -1.199 0.237 1.334; C -1.971 1.388 1.765; H -1.082 -1.987 3.952; H -1.468 -0.258 4.093; H 0.143 -0.766 3.511; H -2.513 -1.257 1.995; H -0.927 -1.835 1.496; H -3.050 1.156 1.733; H -1.704 1.680 2.794; H -1.772 2.239 1.101"}}, {"species": "TiCl3(NEtMe)⁺", "spin": "doublet", "⟨S²⟩_in_ωB97M-V": 0.76, "starts_relaxed": {"by the learned potential": 24, "by DFT": 3}, "in_ωB97X-D3(BJ)": {"parts": [{"part": "Ti", "count": 1, "Hirshfeld_charge_e": 0.52, "Hirshfeld_spin": 0.02}, {"part": "Cl", "count": 3, "distances_Å": {"Ti–Cl": 2.129}, "Hirshfeld_charge_e": -0.03, "Hirshfeld_spin": 0.03}, {"part": "NEtMe", "count": 1, "distances_Å": {"Ti–N": 2.032}, "Hirshfeld_charge_e": 0.55, "Hirshfeld_spin": 0.93}], "angles_degrees": {"Cl–Ti–Cl": [113, 114], "Cl–Ti–N": [103, 104, 107]}, "zero_point_energy_eV": 3.12, "atoms_Å": "Ti 0.000 0.000 0.000; Cl -1.600 -0.134 -1.397; Cl 1.035 1.859 -0.053; Cl 1.294 -1.691 -0.017; C -1.876 -2.228 2.115; C -0.974 -1.123 2.697; N -0.960 0.006 1.791; C -1.773 1.146 2.128; H -1.886 -3.072 2.820; H -1.494 -2.593 1.149; H -2.906 -1.869 1.982; H 0.058 -1.498 2.791; H -1.337 -0.797 3.684; H -2.780 0.806 2.427; H -1.319 1.651 3.003; H -1.839 1.858 1.294"}}, {"species": "TiCl3(NEtMe)⁻", "spin": "doublet", "⟨S²⟩_in_ωB97M-V": 0.75, "starts_relaxed": {"by the learned potential": 24, "by DFT": 3}, "in_ωB97X-D3(BJ)": {"parts": [{"part": "Ti", "count": 1, "Hirshfeld_charge_e": 0.3, "Hirshfeld_spin": 0.9}, {"part": "Cl", "count": 3, "distances_Å": {"Ti–Cl": 2.32}, "Hirshfeld_charge_e": -0.34, "Hirshfeld_spin": 0.03}, {"part": "NEtMe", "count": 1, "distances_Å": {"Ti–N": 1.897}, "Hirshfeld_charge_e": -0.26, "Hirshfeld_spin": 0.02}], "angles_degrees": {"Cl–Ti–Cl": [109, 111, 115], "Cl–Ti–N": [105, 106, 111]}, "zero_point_energy_eV": 3.093, "atoms_Å": "Ti 0.000 0.000 0.000; Cl 1.822 1.396 -0.340; Cl -0.688 0.079 2.219; Cl -1.657 0.495 -1.554; C -0.896 -3.406 -1.644; C -0.589 -2.790 -0.276; N 0.480 -1.810 -0.299; C 1.809 -2.359 -0.427; H -0.021 -3.937 -2.054; H -1.180 -2.611 -2.351; H -1.727 -4.130 -1.576; H -0.356 -3.591 0.459; H -1.504 -2.296 0.099; H 2.037 -3.077 0.390; H 1.963 -2.894 -1.387; H 2.550 -1.546 -0.383"}}], "notes_on_the_results": {"doubts": ["ωB97M-V lies 0.33 eV outside the other functionals' range for e⁻ + TiCl3(NEtMe) → TiCl3⁻ + NEtMe⁺ (rearranged) + e⁻, so the main value is unsure. In smaller compounds of transition metals where it did so, CCSD(T) usually lay towards the others."]}, "run_times": ["ωB97X-D3(BJ) relaxations of a neutral species, with its vibrations, and its single points in four functionals and with spin–orbit coupling, and its ions at that structure, its Hartree–Fock orbitals and its dipole in small fields, in PySCF, 2 runs (15 to 16 atoms): 1,107 to 1,679 s each on 8 vCPUs (AMD EPYC).", "search over the ions' shapes, conformers and spins, with the learned potential OrbMol-v2, 4 runs (4 to 16 atoms): 21 to 121 s each on 4 vCPUs (AMD EPYC, Intel Xeon).", "ωB97X-D3(BJ) relaxations of a cation, with its vibrations, and its single points in four functionals and with spin–orbit coupling, in PySCF, 2 runs (15 to 16 atoms): 1,412 to 1,671 s each on 8 vCPUs (Intel Xeon).", "ωB97X-D3(BJ) relaxations of an anion, with its vibrations, and its single points in four functionals and with spin–orbit coupling, in PySCF, 2 runs (15 to 16 atoms): 2,584 to 2,851 s each on 8 vCPUs (AMD EPYC).", "ωB97X-D3(BJ) relaxations of a cation, with a single point in ωB97M-V, in PySCF (15 atoms): 212 s on 4 vCPUs (Intel Xeon).", "ωB97X-D3(BJ) relaxations of a neutral species, with its vibrations, and its single points in four functionals and with spin–orbit coupling, and its ions at that structure, its Hartree–Fock orbitals and its dipole in small fields, in PySCF, 3 runs (1 to 12 atoms): 20 to 809 s each on 4 vCPUs (AMD EPYC).", "ωB97X-D3(BJ) relaxations of a cation, with its vibrations, and its single points in four functionals and with spin–orbit coupling, in PySCF, 3 runs (1 to 12 atoms): 14 to 594 s each on 4 vCPUs (AMD EPYC).", "ωB97X-D3(BJ) relaxations of an anion, with its vibrations, and its single points in four functionals and with spin–orbit coupling, in PySCF, 3 runs (1 to 12 atoms): 13 to 838 s each on 4 vCPUs (AMD EPYC)."]}